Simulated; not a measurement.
{"formula": "InSn2Sb", "space_group": "I-42d", "property": "Bader charges", "method": {"name": "r²SCAN+rVV10, with Bader's analysis of the density", "program": "our DFT code", "known_error": "In our tests on over 100 crystals, our DFT code's and VASP's mean charges of an element differed by 0.01 e in the median, and by about 0.3 e at most, in perchlorates, where our DFT code's match a calculation with all the electrons."}, "notes": ["A Bader charge is not an oxidation state: in a salt it's usually smaller, and in an alloy it also counts how the atoms share the space.", "Our own script averages the atoms' charges, and gives any maximum of the density on a bond between two like atoms of a non-metal or metalloid to those atoms.", "Electrons between the atoms, as in an electride, count as an atom's unless the density has a maximum there.", "The values leave out spin–orbit coupling."], "caution": "The crystal's structure or ground state is in some doubt; see the notes after the results.", "values": {"mean_charges_e": {"In": 0.17, "Sn": 0.09, "Sb": -0.35}, "mean_basin_volumes_Å3": {"In": 31.3, "Sn": 34.9, "Sb": 39.8}}, "structure": {"cell": {"a": 6.555, "c": 13.112}, "sites": [["In", "4a", 0, 0, 0], ["Sn", "8d", 0.2428, 0.25, 0.125], ["Sb", "4b", 0, 0, 0.5]], "relaxed_in": "r²SCAN+rVV10", "starting_structure": "a calculated one from the Alexandria database"}, "ground_state": {"method": "r²SCAN+rVV10", "program": "our DFT code", "energy_above_hull_meV_per_atom": 114, "magnetic_order": "none"}, "notes_on_the_results": {"notes": ["The remaining notes are on the crystal's structure and ground state.", "The ground state's bands, in r²SCAN+rVV10, touch or overlap only slightly, and that functional can close a real gap."]}, "run_times": {"this_property": ["Our DFT code, r²SCAN+rVV10 single point with Bader charges (8 atoms, 392 k-points): 34 s on 4 vCPUs (AMD EPYC)."]}}